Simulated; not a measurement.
{"formula": "Na2LiAlH6", "space_group": "Fm-3m", "property": "infrared spectrum", "method": {"name": "r²SCAN, from the harmonic vibrations at Γ and the Born charges", "program": "dft", "known_error": "In our tests of r²SCAN on 200 measured infrared and Raman lines of 41 crystals, half of the frequencies were within 1.6% and nine in ten within 7%, soft ones worst, but no intensity was compared with a measurement."}, "notes": ["By symmetry, the optical modes are A1g + Eg + 2T2g, seen in Raman spectra alone; 4T1u, seen in infrared spectra alone; and T1g + T2u, seen in neither.", "Only a few kinds of bond are examined in naming a mode's motion, so it may also stretch others.", "The lines are at their harmonic, transverse frequencies, and a negative one is imaginary. Stability away from Γ wasn't calculated. Intensities are areas, averaged over directions and for a mole of the formula as it's written. A relative one has the largest as 100, and is null where symmetry forbids the line. Only the main shares of the kinetic energy are given.", "The remaining notes are on the crystal's structure and ground state.", "The gap in r²SCAN is typically 20 to 30% too narrow, by our tests."], "caution": "Some of these results are doubtful; see the notes after them.", "values": {"infrared_active_lines": 4, "strongest_line_cm-1": null, "as_calculated_for_the_unstable_structure": {"strongest_line_cm-1": 740, "its_intensity_km_per_mol": 8865, "total_intensity_km_per_mol": 15543, "highest_polar_longitudinal_frequency_cm-1": 1591, "lines": [{"frequency_cm-1": -291, "symmetry": "T1g", "relative_intensity": null, "raman_active": false, "kinetic_energy": "H 100%", "motion": "turns AlH₆ groups"}, {"frequency_cm-1": 143, "symmetry": "T2g", "relative_intensity": null, "raman_active": true, "kinetic_energy": "Na 100%"}, {"frequency_cm-1": 174, "symmetry": "T1u", "relative_intensity": 9, "raman_active": false, "kinetic_energy": "Na 46%, Al 39%"}, {"frequency_cm-1": 384, "symmetry": "T1u", "relative_intensity": 9, "raman_active": false, "kinetic_energy": "Li 86%"}, {"frequency_cm-1": 740, "symmetry": "T1u", "relative_intensity": 100, "raman_active": false, "kinetic_energy": "H 83%, Al 17%", "motion": "bends AlH₆ groups"}, {"frequency_cm-1": 753, "symmetry": "T2u", "relative_intensity": null, "raman_active": false, "kinetic_energy": "H 100%", "motion": "bends AlH₆ groups"}, {"frequency_cm-1": 978, "symmetry": "T2g", "relative_intensity": null, "raman_active": true, "kinetic_energy": "H 100%", "motion": "bends AlH₆ groups"}, {"frequency_cm-1": 1327, "symmetry": "Eg", "relative_intensity": null, "raman_active": true, "kinetic_energy": "H 100%", "motion": "stretches Al–H antisymmetrically"}, {"frequency_cm-1": 1471, "symmetry": "T1u", "relative_intensity": 58, "raman_active": false, "kinetic_energy": "H 98%", "motion": "stretches Al–H antisymmetrically"}, {"frequency_cm-1": 1702, "symmetry": "A1g", "relative_intensity": null, "raman_active": true, "kinetic_energy": "H 100%", "motion": "stretches Al–H symmetrically"}]}}, "structure": {"cell": {"a": 7.29}, "sites": [["Na", "8c", 0.25, 0.25, 0.25], ["Li", "4a", 0, 0, 0], ["Al", "4b", 0.5, 0.5, 0.5], ["H", "24e", 0.2617, 0, 0]], "relaxed_in": "r²SCAN", "starting_structure": "a calculated one from the Materials Project"}, "ground_state": {"method": "r²SCAN", "program": "dft", "energy_above_hull_meV_per_atom": 0, "magnetic_order": "none"}, "notes_on_the_results": {"notes": ["No line or strength counts as a value, since the structure is unstable.", "The Born charges, as means over directions and each element's atoms, are 1.08 for Na, 1.05 for Li, 2.04 for Al and −0.87 for H. A line's dipole needn't follow from the mean Born charges, since their principal values run from −1.22 to −0.70 for H. A flat surface's strongest phonon polariton, at which the permittivity is −1, lies at 1558 cm⁻¹, and most of its motion is that of lines of higher frequency than the one at 740 cm⁻¹.", "An imaginary frequency means that in r²SCAN the crystal would distort along that vibration. Moving the atoms along the vibration at 291i cm⁻¹ would lower the space group to I4/m, R-3 or C2/m, or further, depending on how its components are combined."]}, "run_times": {"this_property": ["r²SCAN DFPT Γ-point phonons, permittivity and Born charges with their ground state (10 atoms, 5×5×5 k-mesh, further k-points of its own for the field's response): 23 s on 4 vCPUs (AMD EPYC)."]}}